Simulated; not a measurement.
{"material": "amorphous SiO₂/largely crystalline HfO₂ with an oxide layer of 75% Ce and 25% Ta", "family": "dipole layers between amorphous silica and largely crystalline hafnia", "design": {"dopant": "Ce", "codopant": "Ta", "share": 25}, "added_cations_1e14_per_cm2": {"Ce": 5.44, "Ta": 1.81}, "method": "Learned potentials made this structure. NEP89 quenched the two films, and PET-MAD relaxed them, and then, with every mass set to 25 u, melted the middle of the stack at 5000 K, held it at 3200 K for 4.5 ps, cooled it to 1400 K in 9 ps and then to 100 K, and relaxed it. r²SCAN at 500 eV (PAW, Γ point, dipole correction) then relaxed it for up to 12 steps, towards 0.12 eV/Å. Atoms tagged 0 stayed where the potentials put them, and those tagged 2 moved as one body. The undoped stacks' and crystalline oxides' values were calculated beforehand in the DFT code, with the same PAW files. A threshold shift is the vacuum step of a blank, which is the same stack with a layer of HfO₂, less this stack's.", "check_against_measurements": "This method missed its check: for six elements, differences between mean shifts were 0.32 V off, where 0.25 was allowed and predicting no change gives 0.44. That supports a large change's direction, and not its size. The other quantities are unchecked. No measured shift was compared for Ce.", "limits": "There is no silicon channel, gate metal or fixed charge, and the layer was put at the interface by hand. The potentials have no explicit long-range electrostatics. PET-MAD's energies favour large dipoles more than r²SCAN's do, so it probably exaggerates differences between layers. The slab's free faces can set its gap. The melt's height is fixed by an assumed volume for each oxide, which the added thickness mostly repeats.", "note": "This is one small glass. Its step scatters from glass to glass by 0.6 to 1.2 V, depending on the layer, so only the mean of many is a prediction. A state's shares are as the DFT code divides it among the atoms, and another division would give other shares.", "zero_of_the_shifts": "The blank only adds HfO₂ to HfO₂, which should shift nothing, yet its vacuum step lies 0.26 ± 0.05 V from that of the stack with no layer, for an unknown cause. So the zero of these shifts is unsure by about that much, and those from the blank were mostly more negative than the measured ones.", "threshold_shift_of_all_cells_V": {"mean": -0.373, "standard_error": 0.055, "cells": 120, "mean_from_the_stack_with_no_layer": -0.098}, "r2SCAN": {"vacuum_step_hafnia_less_silica_eV": -0.498, "slab_gap_eV": 1.211, "highest_filled_state_shares": {"O": 0.95, "Si": 0.0, "Hf": 0.05, "Ce": 0.0, "Ta": 0.0}, "lowest_empty_state_shares": {"O": 0.03, "Si": 0.0, "Hf": 0.0, "Ce": 0.97, "Ta": 0.0}, "threshold_shift_V": -1.363, "largest_force_left_eV_per_angstrom": 0.116, "dopants": {"Ce": {"effective_coordination_number": 5.13, "oxygen_bond_angstrom": 2.233, "share_of_its_oxygens_on_Si": 0.54, "share_of_its_oxygens_on_Hf": 0.42}, "Ta": {"effective_coordination_number": 5.85, "oxygen_bond_angstrom": 1.998, "share_of_its_oxygens_on_Si": 0.15, "share_of_its_oxygens_on_Hf": 0.85}}, "Si_O_Si_bridges": 40, "oxygens_on_one_Si": 16, "O_O_bonds": 0}, "structure_from_the_learned_potentials": {"cell_angstrom": [10.5, 10.5, 29.0], "elements": "O O O O Si O Si O O O O O Si O O Si Si Si O Si Si O O O Si O Si O O Si O O O Si O O O O O Si Si O O Si O O O O O Si Si O O O O O O Si Si O Si O O O Si Si O O Si O O Si O Hf Hf O O O O O O O O O O O O Hf O O Hf Hf O O O Hf Hf O O Hf O Hf Hf O Hf Hf Hf Hf O O Hf O Hf O O O O O O O O O O Hf O O O O Hf Hf Hf Hf O O O O Hf O Hf O O Hf O O O O O O Ce O Ce O O O Ce Ce O O O Ta O O Ta O O O O Ce Ce", "tags": "0100111100100001010001101111000100100000111011001000101111110001101011012121122222111221122212221112111211211122221211112111212221121222222121111111111111111111111111111", "positions_angstrom": [[7.958, 3.794, 7.367], [6.301, 8.876, 9.804], [5.118, 6.359, 5.067], [9.864, 5.05, 5.816], [2.884, 9.636, 9.32], [0.892, 2.914, 9.558], [4.488, 4.564, 9.802], [4.581, 7.031, 15.113], [9.252, 0.925, 7.518], [0.346, 1.408, 5.385], [8.914, 6.738, 12.594], [6.62, 9.999, 7.381], [1.799, 3.466, 8.329], [5.679, 4.941, 7.155], [5.818, 0.955, 5.208], [1.355, 7.746, 11.191], [1.825, 1.175, 6.063], [4.396, 8.103, 13.91], [1.164, 7.209, 6.274], [4.845, 2.131, 5.758], [5.746, 4.946, 5.523], [5.909, 3.847, 9.392], [4.578, 1.96, 15.466], [1.703, 10.051, 6.068], [0.978, 1.396, 10.19], [4.7, 2.466, 18.366], [7.912, 6.102, 11.497], [6.376, 6.53, 11.767], [5.318, 7.782, 7.396], [0.31, 5.913, 6.848], [3.46, 8.271, 5.722], [10.405, 4.207, 13.102], [8.858, 8.914, 8.547], [5.643, 9.071, 8.33], [6.708, 2.933, 14.388], [2.117, 8.838, 8.147], [7.311, 4.863, 5.058], [4.976, 3.59, 5.006], [1.847, 2.175, 7.351], [2.095, 8.552, 6.548], [9.427, 7.486, 9.151], [2.632, 8.652, 10.608], [7.671, 0.579, 9.593], [9.296, 1.217, 5.889], [7.903, 4.502, 11.791], [3.242, 3.892, 9.011], [4.357, 10.012, 8.648], [9.771, 6.56, 7.873], [1.99, 5.467, 14.231], [6.4, 3.652, 7.839], [5.002, 7.804, 5.796], [8.697, 2.614, 5.312], [0.24, 7.825, 10.0], [8.28, 0.032, 5.339], [7.957, 9.721, 11.837], [10.215, 0.386, 9.871], [2.483, 2.561, 14.063], [8.982, 0.031, 8.827], [6.885, 10.149, 10.682], [8.792, 5.077, 15.07], [6.719, 10.214, 5.743], [3.318, 1.574, 5.485], [5.481, 2.404, 7.268], [5.816, 0.508, 11.538], [4.824, 6.272, 11.484], [8.514, 4.124, 5.87], [2.285, 0.605, 9.653], [6.064, 8.851, 5.119], [5.853, 2.949, 15.755], [8.354, 6.631, 10.02], [1.253, 4.799, 7.58], [2.955, 2.322, 15.61], [6.361, 2.437, 22.17], [8.956, 9.235, 19.884], [7.826, 2.435, 23.563], [2.458, 0.673, 19.914], [10.136, 4.003, 20.363], [1.108, 5.938, 22.173], [1.108, 9.442, 22.17], [1.111, 2.441, 22.18], [9.084, 9.451, 21.972], [3.872, 7.691, 23.929], [7.434, 8.065, 19.712], [10.042, 2.559, 18.229], [8.337, 10.054, 14.599], [6.678, 4.183, 23.992], [3.835, 9.452, 21.973], [0.974, 0.91, 18.328], [2.16, 5.802, 18.351], [3.87, 4.189, 23.939], [5.248, 7.686, 22.463], [7.831, 5.934, 23.561], [5.002, 9.516, 18.347], [1.433, 7.69, 23.982], [9.086, 2.438, 21.98], [5.242, 0.688, 22.462], [8.452, 3.696, 13.479], [7.366, 5.367, 18.035], [7.347, 7.787, 16.808], [10.492, 0.691, 22.465], [7.784, 0.532, 19.751], [6.052, 7.753, 18.438], [3.559, 9.48, 19.837], [6.684, 7.686, 23.988], [3.556, 5.974, 19.909], [6.2, 0.952, 18.585], [7.831, 9.439, 23.559], [3.453, 2.476, 19.927], [10.276, 0.624, 20.096], [4.991, 0.731, 20.314], [2.58, 5.938, 23.559], [6.358, 9.437, 22.173], [2.579, 2.439, 23.567], [9.118, 4.19, 23.936], [10.235, 5.798, 17.876], [1.426, 0.688, 23.991], [3.117, 9.034, 14.245], [2.472, 7.744, 19.897], [2.401, 4.26, 20.278], [7.112, 2.963, 19.395], [9.118, 0.687, 23.937], [9.588, 8.529, 18.049], [2.676, 3.741, 16.342], [0.82, 4.22, 18.818], [6.675, 0.688, 23.988], [1.808, 9.475, 18.146], [3.868, 0.691, 23.935], [1.43, 4.192, 23.994], [10.496, 7.691, 22.46], [8.943, 2.318, 19.88], [0.939, 7.578, 18.492], [10.494, 4.187, 22.468], [10.411, 7.869, 20.315], [9.085, 5.94, 21.976], [9.122, 7.692, 23.929], [3.838, 5.936, 21.976], [2.579, 9.442, 23.557], [3.835, 2.443, 21.981], [5.243, 4.184, 22.467], [5.348, 4.376, 16.36], [6.359, 5.934, 22.177], [8.688, 6.221, 16.695], [4.918, 7.669, 20.298], [1.739, 7.465, 16.417], [10.174, 0.072, 16.794], [4.826, 6.035, 18.233], [5.007, 4.315, 20.141], [1.504, 6.191, 11.648], [1.643, 9.528, 15.644], [0.706, 8.479, 12.513], [9.968, 0.026, 12.654], [0.579, 0.219, 14.256], [1.987, 2.616, 18.51], [5.657, 9.109, 13.791], [0.097, 6.514, 13.807], [1.899, 3.905, 12.594], [8.588, 1.762, 12.983], [2.255, 1.094, 16.419], [4.567, 6.224, 9.837], [5.974, 4.138, 18.344], [4.08, 7.226, 12.53], [9.646, 7.773, 15.526], [8.679, 9.434, 16.38], [7.31, 10.362, 17.23], [4.304, 4.612, 11.498], [0.967, 1.645, 11.768], [6.739, 2.5, 17.047], [6.636, 0.444, 13.527], [3.246, 5.774, 16.178]]}, "structure_after_r2SCAN": {"cell_angstrom": [10.5, 10.5, 29.0], "elements": "O O O O Si O Si O O O O O Si O O Si Si Si O Si Si O O O Si O Si O O Si O O O Si O O O O O Si Si O O Si O O O O O Si Si O O O O O O Si Si O Si O O O Si Si O O Si O O Si O Hf Hf O O O O O O O O O O O O Hf O O Hf Hf O O O Hf Hf O O Hf O Hf Hf O Hf Hf Hf Hf O O Hf O Hf O O O O O O O O O O Hf O O O O Hf Hf Hf Hf O O O O Hf O Hf O O Hf O O O O O O Ce O Ce O O O Ce Ce O O O Ta O O Ta O O O O Ce Ce", "tags": "0100111100100001010001101111000100100000111011001000101111110001101011012121122222111221122212221112111211211122221211112111212221121222222121111111111111111111111111111", "positions_angstrom": [[7.958, 3.794, 7.367], [6.294, 8.842, 9.794], [5.118, 6.359, 5.067], [9.864, 5.05, 5.816], [2.899, 9.617, 9.316], [0.892, 2.903, 9.55], [4.516, 4.52, 9.784], [4.782, 6.825, 15.038], [9.252, 0.925, 7.518], [0.346, 1.408, 5.385], [9.079, 6.582, 12.525], [6.62, 9.999, 7.381], [1.799, 3.466, 8.329], [5.679, 4.941, 7.155], [5.818, 0.955, 5.208], [1.45, 7.624, 11.159], [1.825, 1.175, 6.063], [4.666, 7.944, 13.876], [1.164, 7.209, 6.274], [4.845, 2.131, 5.758], [5.746, 4.946, 5.523], [5.932, 3.804, 9.389], [4.816, 1.661, 15.36], [1.703, 10.051, 6.068], [0.979, 1.369, 10.136], [4.954, 2.149, 18.155], [8.036, 5.969, 11.46], [6.488, 6.329, 11.787], [5.318, 7.782, 7.396], [0.31, 5.913, 6.848], [3.46, 8.271, 5.722], [10.571, 4.031, 13.007], [8.858, 8.914, 8.547], [5.643, 9.071, 8.33], [6.845, 2.764, 14.204], [2.117, 8.838, 8.147], [7.311, 4.863, 5.058], [4.976, 3.59, 5.006], [1.847, 2.175, 7.351], [2.095, 8.552, 6.548], [9.442, 7.49, 9.164], [2.67, 8.613, 10.586], [7.65, 0.565, 9.596], [9.296, 1.217, 5.889], [8.087, 4.351, 11.662], [3.245, 3.869, 9.019], [4.357, 10.012, 8.648], [9.771, 6.56, 7.873], [2.298, 5.097, 13.97], [6.4, 3.652, 7.839], [5.002, 7.804, 5.796], [8.697, 2.614, 5.312], [0.223, 7.864, 10.078], [8.28, 0.032, 5.339], [8.1, 9.553, 11.686], [10.216, 0.379, 9.831], [2.827, 2.221, 13.821], [8.958, 0.028, 8.819], [6.935, 10.073, 10.692], [8.905, 4.818, 14.939], [6.719, 10.214, 5.743], [3.318, 1.574, 5.485], [5.481, 2.404, 7.268], [5.932, 0.368, 11.67], [4.933, 6.162, 11.476], [8.514, 4.124, 5.87], [2.29, 0.589, 9.609], [6.064, 8.851, 5.119], [6.036, 2.738, 15.587], [8.377, 6.595, 9.992], [1.253, 4.799, 7.58], [3.169, 1.994, 15.4], [6.626, 2.096, 21.916], [9.207, 8.913, 19.64], [8.091, 2.094, 23.309], [2.735, 0.225, 19.533], [10.41, 3.658, 20.092], [1.373, 5.596, 21.92], [1.374, 9.101, 21.916], [1.376, 2.099, 21.926], [9.349, 9.109, 21.719], [4.138, 7.35, 23.675], [7.681, 7.757, 19.552], [10.276, 2.249, 17.949], [8.695, 9.657, 14.288], [6.944, 3.842, 23.738], [4.101, 9.11, 21.72], [1.181, 0.562, 18.036], [2.328, 5.515, 18.088], [4.136, 3.848, 23.686], [5.514, 7.344, 22.21], [8.096, 5.593, 23.308], [5.37, 9.143, 18.096], [1.699, 7.349, 23.728], [9.352, 2.097, 21.727], [5.508, 0.346, 22.208], [8.619, 3.487, 13.335], [7.448, 5.297, 17.884], [7.518, 7.62, 16.63], [10.758, 0.349, 22.211], [8.068, 0.187, 19.121], [6.339, 7.271, 18.276], [3.971, 9.139, 19.636], [6.949, 7.344, 23.734], [3.715, 5.666, 19.68], [6.392, 0.563, 18.139], [8.096, 9.098, 23.305], [3.676, 2.093, 19.681], [10.509, 0.294, 19.851], [5.276, 0.385, 20.037], [2.846, 5.596, 23.305], [6.623, 9.096, 21.92], [2.844, 2.098, 23.314], [9.383, 3.848, 23.682], [10.414, 5.47, 17.608], [1.692, 0.346, 23.738], [3.514, 9.018, 14.211], [2.746, 7.506, 19.511], [2.644, 3.921, 19.988], [7.44, 2.815, 19.203], [9.383, 0.346, 23.684], [9.724, 8.188, 17.769], [2.817, 3.403, 16.121], [1.06, 3.876, 18.528], [6.94, 0.346, 23.734], [1.844, 9.111, 17.645], [4.134, 0.349, 23.682], [1.695, 3.85, 23.74], [10.761, 7.349, 22.206], [9.204, 2.004, 19.604], [1.114, 7.271, 18.198], [10.76, 3.846, 22.214], [10.677, 7.55, 20.019], [9.35, 5.599, 21.722], [9.388, 7.35, 23.676], [4.103, 5.594, 21.722], [2.845, 9.101, 23.304], [4.101, 2.101, 21.728], [5.508, 3.843, 22.214], [5.502, 4.134, 16.19], [6.625, 5.592, 21.923], [8.855, 6.004, 16.525], [5.167, 7.318, 20.074], [1.827, 7.04, 15.953], [10.232, -0.166, 16.586], [4.945, 5.686, 18.039], [5.232, 3.99, 19.931], [1.626, 6.054, 11.47], [1.762, 9.22, 15.334], [0.938, 8.248, 12.606], [10.097, -0.212, 12.514], [0.784, 0.09, 14.059], [2.214, 2.245, 18.298], [6.035, 8.778, 13.716], [0.298, 6.249, 13.706], [2.09, 3.628, 12.461], [8.741, 1.53, 12.958], [2.434, 0.768, 16.172], [4.636, 6.168, 9.838], [6.191, 3.845, 18.197], [4.201, 7.147, 12.489], [9.774, 7.493, 15.304], [8.805, 9.179, 16.127], [7.265, 10.255, 16.43], [4.376, 4.516, 11.471], [1.03, 1.57, 11.713], [6.978, 2.317, 16.854], [6.84, 0.203, 13.631], [3.425, 5.462, 15.968]]}, "run_times": ["melt and quench of 2 cells with the learned potential PET-MAD, 64 runs (169 atoms): 2,068 to 5,326 s each on 4 vCPUs (AMD EPYC, Intel Xeon).", "r²SCAN relaxation, 127 runs (169 atoms): 461 to 5,617 s each on 16 vCPUs (AMD EPYC, Intel Xeon).", "HSE06 single point, 4 runs (169 atoms): 771 to 1,297 s each on 16 vCPUs (AMD EPYC, Intel Xeon)."]}